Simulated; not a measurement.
{"material": "A free film of monoclinic (P2₁/c) HfO2 with (-111) faces, 6 layers of cations thick, at its crystal's own lattice, with 2 × (H2O taken up) on each face of the cell, doped with 1 × (1 Ti for Hf) in the cell", "series": ["A free film of monoclinic (P2₁/c) HfO2 with (-111) faces, 6 layers of cations thick, at its crystal's own lattice, with both faces ended alike, doped with 1 × (1 Ti for Hf) in the cell. What changes is the ending.", "A free film of monoclinic (P2₁/c) HfO2 with (-111) faces, 6 layers of cations thick, at its crystal's own lattice, with 2 × (H2O taken up) on each face of the cell, doped with 1 × (a dopant's neutral group) in the cell. What changes is the dopant.", "A free film of a compound in the phase monoclinic (P2₁/c) with (-111) faces, 6 layers of cations thick, at its crystal's own lattice, with 2 × (H2O taken up) on each face of the cell, doped with 1 × (1 Ti for the host's cation) in the cell. What changes is the compound.", "A free film of HfO2, 6 layers of cations thick, with 4 in each, at its crystal's own lattice, with 2 × (H2O taken up) on each face of the cell, doped with 1 × (1 Ti for Hf) in the cell. What changes is the phase and its face."], "method": "Plane-wave PAW DFT in VASP 6.6.1, with static nuclei and a 600 eV cutoff, on a neutral periodic film of Hf23TiO52H8 with 14 Å of vacuum and a dipole correction. It was cut from the crystal's r²SCAN+rVV10 structure (indexed on a cell of 5.087, 5.183 and 5.249 Å at 90.0°, 99.3° and 90.0°), with a face of 6.693 × 7.262 Å at 63.7°. Energies are on a 1×2 k-mesh that is shifted off Γ. Levels are on a 2×2 one with Γ, which can miss a band's edge, and so are HSE06's energies, as differences from r²SCAN+rVV10's. One-shot HSE06 is HSE06's energy and levels on r²SCAN+rVV10's orbitals, without self-consistency. There is no vibrational energy, substrate or electrode. The cell has 24 cation sites, 4 in each layer, so the dopants aren't dilute. At each depth the learned potential PET-MAD, with an electrostatic term of ours, searched their sites and surroundings, from the undoped film's r²SCAN+rVV10 structure. The dopants stay in the named layers of cations, or for an anion beside them, and anything that only balances their charge may lie about a layer further. The middle is only 2 layers under a face's, so it isn't the bulk. It is both central layers, which dopants may share, so the sign of the vacuum's step there can depend on which the search took. The faces' water and hydroxyls start as in the undoped film. Their protons may move, and their O may be replaced or taken, but they weren't otherwise searched again. A vacancy is the undoped film's site that ends empty, so one at an adsorbed water's or hydroxyl's place means that this has filled the vacancy in the lattice. r²SCAN+rVV10 relaxed the lowest few, with every atom free and steps from PET-MAD, and the other functionals' values are single points on the lowest that keeps the phase, or failing that the lowest. For the solution energy the undoped film takes up 1 cation of rutile TiO2 and gives off 1 cation of monoclinic HfO2. By our own mark, a doped film keeps its phase if the bonds of the half of its cations that lie furthest from the dopants are, as vectors, within 0.16 Å of the undoped film's on average.", "known_errors": ["r²SCAN+rVV10's segregation energies, against 4 estimated from annealed surfaces (Y in ZrO2 and Al2O3, Ca in MgO and Mg in Al2O3): 143% off on average (our mark is 50%), and 3 are too large in size; 4 of 4 have the right sign. This missed our marks. Their trends across dopants, and the solution energies, are unchecked.", "The crystals' ionisation energies in HSE06, one-shot or self-consistent, against 9 from photoemission on oxides and GaN: 7% off on average (our mark is 10%), and 3 are too large in size; the changes between them are 71% off (mark 50%), and 24 of 27 go the right way. This missed our marks.", "A search with twice the effort, from another seed, found a lower form, by over 0.05 eV a cell, in 3 of 35 of the dopants' depths that keep their phase. The largest gain was 1.05 eV a cell, or 70% of their mean solution energy.", "With hydrogen on the faces, the levels depend on which of several nearly tied arrangements is lowest. In 33 of our first 94 watered films with several forms, those within 0.1 eV of each other differed by over 0.5 eV in the vacuum's step, and by up to 1.9 eV, or 30% of an ionisation energy.", "In PBEsol, Quantum ESPRESSO's energies for each area differ from VASP's by 1.1% on average, in 82 of our bare films.", "On average over the 348 of our bare HfO2 films that had both, one-shot HSE06 differs from self-consistent HSE06 by 0.3% in the energy for each area, +0.05 eV (+0.6%) in the ionisation energy and +0.13 eV (+2.5%) in the gap.", "Another code, our DFT code, with its own PAW files, puts the polar, antipolar and tetragonal crystals' r²SCAN+rVV10 energies over the monoclinic's within 2.1 meV per cation of VASP's, and within 3.5%.", "A dopant's own empty level may be further off. One-shot gaps are wider than self-consistent ones by 10% in TiO2, 32% in CeO2, and within 5% of them in our other compounds that had both.", "A doped film often has several nearly tied forms, and which is lowest can change the vacuum's step by 1 eV, or as much as its whole size."], "thickness_at_the_crystal's_density_nm": 1.88, "segregation_energy_eV_per_Ti": {"about": "The film's energy with the dopants there, over that with them in its middle.", "in the top layer": {"r²SCAN+rVV10": -0.155, "r²SCAN": -0.14, "PBEsol": -0.133, "LDA": -0.128, "one-shot HSE06": -0.119, "methods_agree_on_the_sign": "yes"}, "in the second layer": {"r²SCAN+rVV10": -0.017, "r²SCAN": -0.003, "PBEsol": -0.004, "LDA": -0.025, "one-shot HSE06": 0.001, "methods_agree_on_the_sign": "too close to tell"}}, "about_the_edges": "Against the vacuum beside each face. The film's own edges are its last filled and first empty levels, wherever in the film they lie.", "the_undoped_film's_own_edges_eV": {"r²SCAN+rVV10": {"top": {"ionisation_energy": 6.5, "electron_affinity": 1.89}, "bottom": {"ionisation_energy": 6.51, "electron_affinity": 1.89}, "gap": 4.61}, "one-shot HSE06": {"top": {"ionisation_energy": 7.24, "electron_affinity": 1.43}, "bottom": {"ionisation_energy": 7.24, "electron_affinity": 1.43}, "gap": 5.81}}, "about_the_sites": "Coordinations are Hoppe's effective ones, with their weighted bond lengths, and charges are Bader's.", "with_the_dopants": {"in the top layer": {"search": "PET-MAD relaxed 353 starts, of which 0 left the phase, and r²SCAN+rVV10 relaxed 3. Of PET-MAD's starts, 5 came from the forms that like dopants or hosts take. The others ended +0.06 and +0.13 eV from this one.", "r²SCAN+rVV10_change_in_the_bonds_far_from_them_A": 0.0, "that_change_in_each_layer_from_the_top_A": [0.08, 0.02, 0.0, 0.0, 0.0, 0.0], "solution_energy_eV_per_Ti": {"r²SCAN+rVV10": 0.17, "r²SCAN": 0.178, "PBEsol": 0.147, "LDA": 0.21, "one-shot HSE06": 0.264, "methods_agree_on_the_sign": "yes"}, "change_from_the_undoped_film_in_the_top's_vacuum_over_the_bottom's_eV": {"r²SCAN+rVV10": 0.15, "r²SCAN": 0.16, "PBEsol": 0.14, "LDA": 0.14}, "the_film's_own_edges_eV": {"r²SCAN+rVV10": {"top": {"ionisation_energy": 6.65, "electron_affinity": 3.22}, "bottom": {"ionisation_energy": 6.5, "electron_affinity": 3.07}, "gap": 3.43}, "one-shot HSE06": {"top": {"ionisation_energy": 7.39, "electron_affinity": 2.27}, "bottom": {"ionisation_energy": 7.23, "electron_affinity": 2.12}, "gap": 5.11}}, "r²SCAN+rVV10_sites": [{"what": "Ti", "depth_under_the_top_layer_A": -0.14, "coordination": 4.9, "bond_A": 1.966, "bader_charge_e": 2.33}]}, "in the second layer": {"search": "PET-MAD relaxed 350 starts, of which 0 left the phase, and r²SCAN+rVV10 relaxed 3. Of PET-MAD's starts, 2 came from the forms that like dopants or hosts take. The others ended +0.03 and +0.07 eV from this one.", "r²SCAN+rVV10_change_in_the_bonds_far_from_them_A": 0.01, "that_change_in_each_layer_from_the_top_A": [0.03, 0.07, 0.02, 0.01, 0.0, 0.0], "solution_energy_eV_per_Ti": {"r²SCAN+rVV10": 0.308, "r²SCAN": 0.315, "PBEsol": 0.275, "LDA": 0.313, "one-shot HSE06": 0.384, "methods_agree_on_the_sign": "yes"}, "change_from_the_undoped_film_in_the_top's_vacuum_over_the_bottom's_eV": {"r²SCAN+rVV10": 0.21, "r²SCAN": 0.21, "PBEsol": 0.2, "LDA": 0.2}, "the_film's_own_edges_eV": {"r²SCAN+rVV10": {"top": {"ionisation_energy": 6.64, "electron_affinity": 3.26}, "bottom": {"ionisation_energy": 6.43, "electron_affinity": 3.05}, "gap": 3.38}, "one-shot HSE06": {"top": {"ionisation_energy": 7.37, "electron_affinity": 2.28}, "bottom": {"ionisation_energy": 7.16, "electron_affinity": 2.07}, "gap": 5.09}}, "r²SCAN+rVV10_sites": [{"what": "Ti", "depth_under_the_top_layer_A": 3.06, "coordination": 6.0, "bond_A": 2.017, "bader_charge_e": 2.35}]}, "in the middle": {"search": "PET-MAD relaxed 179 starts, of which 0 left the phase, and r²SCAN+rVV10 relaxed 3. Of PET-MAD's starts, 5 came from the forms that like dopants or hosts take. The others ended +0.00 and +0.03 eV from this one.", "r²SCAN+rVV10_change_in_the_bonds_far_from_them_A": 0.01, "that_change_in_each_layer_from_the_top_A": [0.01, 0.02, 0.08, 0.04, 0.02, 0.01], "solution_energy_eV_per_Ti": {"r²SCAN+rVV10": 0.325, "r²SCAN": 0.317, "PBEsol": 0.279, "LDA": 0.338, "one-shot HSE06": 0.383, "methods_agree_on_the_sign": "yes"}, "change_from_the_undoped_film_in_the_top's_vacuum_over_the_bottom's_eV": {"r²SCAN+rVV10": -0.1, "r²SCAN": -0.1, "PBEsol": -0.1, "LDA": -0.1}, "the_film's_own_edges_eV": {"r²SCAN+rVV10": {"top": {"ionisation_energy": 6.44, "electron_affinity": 3.09}, "bottom": {"ionisation_energy": 6.54, "electron_affinity": 3.19}, "gap": 3.34}, "one-shot HSE06": {"top": {"ionisation_energy": 7.17, "electron_affinity": 2.1}, "bottom": {"ionisation_energy": 7.27, "electron_affinity": 2.2}, "gap": 5.07}}, "r²SCAN+rVV10_sites": [{"what": "Ti", "depth_under_the_top_layer_A": 6.58, "coordination": 5.6, "bond_A": 2.002, "bader_charge_e": 2.34}]}}, "r²SCAN+rVV10_structure_with_the_dopants_in_the_top_layer": {"cell_A": [[6.693, 0.0, 0.0], [3.221, 6.509, 0.0], [0.0, 0.0, 34.8]], "fractional_positions": {"H": "0.2520 0.3820 0.7989; 0.6891 0.4822 0.7939; 0.9445 0.3277 0.7926; 0.3977 0.9845 0.7747; 0.0010 0.5214 0.2234; 0.4787 0.1758 0.2070; 0.7339 0.0237 0.2056; 0.1733 0.1145 0.2011", "O": "0.7891 0.3373 0.7913; 0.1863 0.3177 0.7823; 0.4606 0.8506 0.7622; 0.8643 0.9617 0.7474; 0.4036 0.5054 0.7412; 0.1009 0.1248 0.7267; 0.8281 0.5179 0.7250; 0.5000 0.1568 0.7074; 0.0617 0.6898 0.6994; 0.4112 0.8061 0.6901; 0.7852 0.2341 0.6714; 0.1553 0.3410 0.6607; 0.7107 0.8621 0.6556; 0.3936 0.5124 0.6398; 0.1159 0.8904 0.6301; 0.8003 0.5362 0.6165; 0.3599 0.0594 0.6109; 0.7182 0.1788 0.6005; 0.0978 0.5892 0.5804; 0.4558 0.7105 0.5701; 0.0149 0.2351 0.5646; 0.6970 0.8821 0.5514; 0.4203 0.2580 0.5394; 0.1022 0.9052 0.5266; 0.6624 0.4290 0.5205; 0.0195 0.5519 0.5095; 0.4018 0.9560 0.4909; 0.7586 0.0791 0.4800; 0.3191 0.6028 0.4738; 0.0007 0.2501 0.4611; 0.7241 0.6259 0.4489; 0.4065 0.2729 0.4358; 0.9655 0.7976 0.4304; 0.3229 0.9194 0.4201; 0.7040 0.3273 0.3999; 0.0616 0.4482 0.3896; 0.6210 0.9714 0.3838; 0.3049 0.6176 0.3699; 0.0278 0.9946 0.3601; 0.7080 0.6427 0.3454; 0.2661 0.1682 0.3398; 0.6355 0.2745 0.3287; 0.0025 0.6999 0.3104; 0.3639 0.8242 0.3010; 0.9218 0.3476 0.2927; 0.6006 0.9862 0.2749; 0.3291 0.3689 0.2720; 0.0203 0.0025 0.2567; 0.5595 0.5457 0.2519; 0.9452 0.6540 0.2362; 0.2393 0.1818 0.2168; 0.6334 0.1683 0.2083", "Hf": "0.7353 0.2726 0.7296; 0.1841 0.3834 0.7242; 0.7039 0.8259 0.7167; 0.5142 0.2022 0.6460; 0.0404 0.6480 0.6379; 0.4723 0.7512 0.6323; 0.9959 0.2010 0.6263; 0.8185 0.5707 0.5551; 0.3421 0.0190 0.5480; 0.7750 0.1218 0.5432; 0.3006 0.5689 0.5352; 0.1203 0.9390 0.4653; 0.6463 0.3863 0.4573; 0.0792 0.4890 0.4524; 0.6031 0.9374 0.4454; 0.4254 0.3073 0.3741; 0.9483 0.7555 0.3679; 0.3804 0.8608 0.3628; 0.9073 0.3050 0.3543; 0.7178 0.6809 0.2844; 0.2429 0.1297 0.2758; 0.6850 0.2338 0.2704; 0.2090 0.6812 0.2678", "Ti": "0.2111 0.8393 0.7288"}}, "run_times": ["a crystal's r²SCAN+rVV10 relaxation in VASP, with steps from PET-MAD (12 atoms): 473 s on 16 vCPUs (AMD EPYC).", "a search of the faces with the learned potential PET-MAD, 4 runs (72 to 84 atoms): 205 to 496 s each on 16 vCPUs (AMD EPYC).", "a film's r²SCAN+rVV10 relaxation in VASP, with steps from PET-MAD, 14 runs (72 to 84 atoms): 684 to 2,343 s each on 16 vCPUs (AMD EPYC, Intel Xeon).", "a search of the dopants' sites with the learned potential PET-MAD, 10 runs (84 atoms): 139 to 280 s each on 32 vCPUs (AMD EPYC, Intel Xeon).", "a search of the dopants' sites with the learned potential PET-MAD, 3 runs (84 atoms): 64 to 120 s each on 8 vCPUs (AMD EPYC).", "a film's single points in VASP, in r²SCAN+rVV10, r²SCAN, PBEsol and the LDA, with Bader's charges by critic2, 4 runs (84 atoms): 1,686 to 2,898 s each on 16 vCPUs (AMD EPYC, Intel Xeon).", "a film's one-shot HSE06 single point in VASP, after one in r²SCAN+rVV10, 4 runs (84 atoms): 1,290 to 2,119 s each on 32 vCPUs (AMD EPYC, Intel Xeon).", "a crystal's single points in VASP, in r²SCAN+rVV10, r²SCAN, PBEsol and the LDA, with Bader's charges by critic2, 2 runs (6 to 12 atoms): 170 to 213 s each on 8 vCPUs (AMD EPYC).", "a crystal's one-shot HSE06 single point in VASP, after one in r²SCAN+rVV10, 3 runs (6 to 12 atoms): 135 to 283 s each on 8 vCPUs (AMD EPYC).", "a crystal's r²SCAN+rVV10 relaxation in VASP, with steps from PET-MAD (6 atoms): 218 s on 8 vCPUs (AMD EPYC).", "a crystal's single points in VASP, in r²SCAN+rVV10, r²SCAN, PBEsol and the LDA, with Bader's charges by critic2 (12 atoms): 176 s on 16 vCPUs (AMD EPYC)."]}